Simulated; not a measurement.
{"formula": "TbInO3", "space_group": "P6_3cm", "property": "the gap and the moments in a hybrid functional", "method": {"name": "a hybrid functional, starting from the crystal as relaxed in r²SCAN", "program": "dft", "settings": {"hybrid": "PBE0"}, "run_in": "PBE0", "as_run": ["The DFT code calculated the crystal as relaxed in r²SCAN, with no atom moved, in PBE0, which has 25% exact exchange at every range, with the rest of exchange and correlation from PBE."], "in_general": "Bands and any moments are made self-consistent in the hybrid from the ground state's magnetic order, with atoms held and without spin–orbit coupling. The less a crystal screens, the more exact exchange it needs. In our tests against 125 nonmagnetic solids' measured gaps, HSE06 was mostly nearer where PBE0 gave under 5 eV, which averaged 0.5 too wide. PBE0 was nearer above. Beyond 6.5 eV both fell short. The DFT code gives the levels and the moments, and our own scripts find the band edges among them.", "caveats": ["The 4f electrons of Tb are held in the core, so these bands lack their levels, some of which may really lie inside a gap.", "Our PAW files hold the 4f electrons of Tb in the core, as those of a trivalent ion, so its 4f moments and levels are left out unless a method treats that shell by name."]}, "notes": ["The DFT code calculated the crystal as relaxed in r²SCAN, with no atom moved, in PBE0, which has 25% exact exchange at every range, with the rest of exchange and correlation from PBE.", "The 4f electrons of Tb are held in the core, so these bands lack their levels, some of which may really lie inside a gap."], "structure": {"cell": {"a": 6.312, "c": 12.279}, "sites": [["Tb", "2a", 0, 0, 0], ["Tb", "4b", "1/3", "2/3", 0.0374], ["In", "6c", 0.3335, 0, 0.2712], ["O", "2a", 0, 0, 0.3027], ["O", "4b", "1/3", "2/3", 0.2429], ["O", "6c", 0.3053, 0, 0.1004], ["O", "6c", 0.3626, 0, 0.4402]], "relaxed_in": "r²SCAN", "starting_structure": "a measured one from the Crystallography Open Database"}, "values": {"band_gap_by_PBE0_in_eV": 4.24}, "notes_on_the_results": {"notes": ["Band gap (PBE0): 4.24 eV, indirect, from a point near k = (0.38, 0, 0) to Γ. The least direct gap is 4.48 eV, at Γ. r²SCAN's own gap is 2.59 eV, and its least direct gap is 2.77 eV. Here k is in the reciprocal axes of the conventional cell."]}, "run_times": {"this_calculation": ["PBE0 single point with band energies (30 atoms, 32 k-points, bands at 3 k-points): 5.0 min on 16 vCPUs (AMD EPYC)."]}}